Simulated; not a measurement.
{"formula": "BaGa2Se4", "space_group": "Cccm", "property": "point defect", "of": {"defect": "K on Ba's site"}, "method": {"name": "r²SCAN+rVV10 supercell at one k-point, searched from several starting structures in PBEsol, corrected for its size, and set against HSE06's band edges", "program": "VASP 6.6.1, with our DFT code for the band edges and the permittivity, and pydefect 0.10.1 for the correction", "known_error": "Twenty-four acceptors' levels were 0.26 eV from measured ones on average, and mostly too deep, and localised holes were up to 0.8 eV too deep; formation energies were 0.5 eV off for Schottky and Frenkel pairs, nearly all in halides, and a like calculation of neutral oxygen vacancies was 0.8 eV off."}, "notes": ["Charges from +3 to −1 were calculated, in a supercell of 56 atoms whose images lie 12.5 Å apart. There, at one mean-value k-point, away from Γ, VASP relaxed 14 defect structures with PBEsol, and then, with r²SCAN+rVV10, the best at each charge that the defect held. A relaxation stops, often at its first step in the second functional, once it is predicted to gain under 4 meV more in the first or 8 meV in the second, and that gain is counted. One that runs out of steps may have up to 50 meV left. The size correction (after Kumagai and Oba) uses a static permittivity of 8.0 to 10.9 by axis.", "The remaining notes are on the crystal's structure and ground state.", "The gap in r²SCAN+rVV10 is typically 20 to 30% too narrow, by our tests."], "caution": "Some of these results are doubtful; see the notes after them.", "structure": {"cell": {"a": 6.269, "b": 11.285, "c": 11.334}, "sites": [["Ba", "4a", 0, 0, 0.25], ["Ga", "8l", 0.0007, 0.2573, 0], ["Se", "8k", 0.25, 0.25, 0.163], ["Se", "8l", 0.2405, 0.9131, 0]], "relaxed_in": "r²SCAN+rVV10", "starting_structure": "a calculated one from the Materials Project"}, "values": {"host_band_gap_eV": 2.81, "stable_charges": [0, -1], "further_charges_may_be_stable": true, "transition_levels": [{"charges": "0/-1", "above_valence_band_eV": 0.34, "below_conduction_band_eV": 2.47}], "formation_energy_with_fermi_level_at_valence_band_top_eV": {"+1": 1.22, "0": 0.97, "-1": 1.31}, "formation_energy_with_fermi_level_in_mid_gap_eV": -0.1, "growth_for_these_energies": {"favours_the_defect": "most", "chemical_potentials_from_elements_at_0_K_eV": {"K": -2.79, "Ba": -5.45}, "in_equilibrium_with": ["elemental Se", "solid Ga₂Se₃ from the Materials Project", "solid KGaSe₂ from Alexandria"]}, "unpaired_electrons": {"0": 1, "-1": 0}}, "ground_state": {"method": "r²SCAN+rVV10", "program": "our DFT code", "energy_above_hull_meV_per_atom": 0, "magnetic_order": "none"}, "notes_on_the_results": {"notes": ["Aligned by the mean electrostatic potential, HSE06's valence-band top lies 0.29 eV below r²SCAN+rVV10's, and its conduction-band bottom 0.33 eV above r²SCAN+rVV10's, whose gap is 2.19 eV with the supercell's settings. Unless it is said below, a deep level stays put while those edges move, so its depth changes by that edge's shift.", "At the level (0/−1) the hole is localised on a single Se (one with 1 Ba, 2 Ga and 1 K neighbours), though it is at the point of spreading. Its energy is taken from the orbital that it empties, in the distorted cell with that orbital filled, since r²SCAN would spread it out, and moves with the valence-band top from r²SCAN to HSE06. In our tests holes that spread this far over their neighbours came out 0.2 to 0.3 eV too deep in a cell of the usual size. So this acceptor may really be shallow. It isn't known whether the defect can turn positive, since no starting structure put a second hole into the first one's distortion.", "At a charge of −1, it has 8 Se at 3.36 to 3.40 Å and 4 Ga at 4.04 Å, where Ba had 8 Se at 3.37 Å and 4 Ga at 4.06 Å. At a charge of 0 the defect has the localised hole. 47% of its orbital is on one Se, with 6% on another Se nearby. The first Se's 2 bonds to Ga, of 2.41 Å, lengthen by 0.05 Å, its bond to Ba, of 3.35 Å, lengthens by 0.07 Å, and its bond to K, of 3.39 Å, lengthens by 0.23 Å. The Se moves 0.20 Å relative to those neighbours.", "At a charge of +1 it or the atoms near it can rearrange, but the best such structure that was found misses being stable by 0.25 eV where it comes nearest: it has 8 Se at 3.23 to 3.46 Å and 4 Ga at 3.87 to 4.16 Å, where Ba had 8 Se at 3.37 Å and 4 Ga at 4.06 Å, and two Se have formed a bond of 2.42 Å.", "The following capture's numbers are only for information, and aren't settled, since the carrier is loosely trapped, and in GaN such a one's emission came out 0.8 eV too low. At a charge of 0 the defect can capture an electron from the conduction-band bottom, which frees 2.47 eV. The atoms then move, by 4.3 amu^½ Å in mass-weighted distance, and give 0.35 eV to phonons, so the emission peaks at 2.13 eV. Of that relaxation, 0.10 eV is the correction for the cell's size, mostly for the ions' polarisation beyond it. The motion and its forces are only those within the cell. By the forces that set off that motion, the phonons' mean energy is 20 meV, and so the Huang–Rhys factor is 17. That makes the band 0.20 eV wide at half its height in the cold, and 0.32 eV at 300 K. The two states' parabolas cross 3.3 eV up, which is the classical barrier to capture without light. Any error in HSE06's gap passes into these energies.", "With the Fermi level less than 1.50 eV below the conduction-band bottom its energy is below zero, so it would form until it had pushed the Fermi level back.", "Only the nearest neighbours are listed, so longer bonds may be left out. HSE06 often makes so wide a gap too narrow, by a few tenths of an eV or, in the widest, by over 2 eV, so levels may lie further from one edge or both than is given, and one just inside the true gap may be missed. The edges' error also passes into the formation energies of charged states, and of those with a shallow or localised carrier."]}, "run_times": {"this_property": ["Our DFT code, r²SCAN single point, 2 runs (14 atoms): 8 s (24 k-points) and 24 s (108 k-points) on 4 vCPUs.", "Our DFT code, r²SCAN single point with band energies, 3 runs (14 atoms, 24 k-points): from 9 s (bands at 6 k-points) to 20 s (bands at 50 k-points) on 4 vCPUs, summing to 45 s.", "Our DFT code, HSE06 single point with band energies (14 atoms, 24 k-points, bands at 2 k-points): 2.6 min on 16 vCPUs (Intel Xeon).", "Our DFT code, r²SCAN single point with band energies (14 atoms, 75 k-points, bands at 4 k-points): 24 s on 4 vCPUs (Intel Xeon).", "Our DFT code, r²SCAN DFPT Γ-point phonons, permittivity and Born charges with their ground state (14 atoms, 48 k-points, further k-points of its own for the field's response): 2.1 min on 16 vCPUs (Intel Xeon).", "pydefect, finite-size charge corrections, 20 runs: 2 to 3 s each on 4 vCPUs, summing to 47 s.", "Its runs, timed or not, include those on the perfect crystal, and any on an element, but not those behind its hull of competing phases."]}}